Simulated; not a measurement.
{"formula": "LiAgRuCl6", "space_group": "P-31c", "property": "effective masses", "method": {"name": "r²SCAN without spin–orbit coupling or phonons, as the bare bands' conductivity masses, averaged over each edge's carriers at 300 K", "program": "The DFT code and BoltzTraP2 26.3.1"}, "notes": ["A carrier's mass is the harmonic mean over directions.", "The distance to the next band is the least at one k-point, among the states within 0.1 eV of the edge.", "The masses are averaged over magnetic domains.", "The moments are held in their order, which a real crystal may have lost at 300 K. Another order, even of nearly the same energy, can halve or double a heavy mass.", "Values are capped at 50 mₑ. A heavier mass is only rough, and the interpolation's noise can make it far too light.", "Coordinates of k are in the reciprocal axes of the conventional cell.", "The remaining notes are on the crystal's structure and ground state.", "r²SCAN can choose the wrong magnetic order, or give one to a crystal that really has none."], "caution": "Some of these results are doubtful; see the notes after them.", "values": {"electron_mass_mₑ": 7.0, "electron_masses_by_direction_mₑ": {"in the ab plane": 4.9, "along c": "over 50"}, "electron_density_of_states_mass_mₑ": 8.2, "effective_density_of_conduction_states_at_300_K_per_cm3": 5.9e+20, "conduction_bottom_at": "near k = (0.21, 0.21, 0.27)", "distance_to_the_next_conduction_band_of_its_spin_eV": 0.02, "hole_mass_mₑ": 3.3, "hole_masses_by_direction_mₑ": {"in the ab plane": 3.2, "along c": 3.7}, "hole_density_of_states_mass_mₑ": 3.3, "effective_density_of_valence_states_at_300_K_per_cm3": 1.5e+20, "valence_top_at": "Γ", "distance_to_the_next_valence_band_of_its_spin_eV": 0.39}, "structure": {"cell": {"a": 6.26, "c": 11.584}, "sites": [["Li", "2c", "1/3", "2/3", 0.25], ["Ag", "2b", 0, 0, 0], ["Ru", "2d", "2/3", "1/3", 0.25], ["Cl", "12i", 0.0214, 0.3673, 0.6333]], "relaxed_in": "r²SCAN", "starting_structure": "a calculated one from the Alexandria database"}, "ground_state": {"method": "r²SCAN", "program": "dft", "energy_above_hull_meV_per_atom": 1, "magnetic_order": "antiferromagnetic"}, "notes_on_the_results": {"notes": ["Electrons, whose edge lies at a point near k = (0.21, 0.21, 0.27): 4.91 mₑ in the ab plane and 51 along c, with a harmonic mean of 7.02. Their density-of-states mass, with all bands and valleys, is 8.23 mₑ. At the edge's own wavevector, the next band of its spin lies 0.27 eV higher. Among the states within 0.1 eV of the edge, that vertical distance falls to about 0.02 eV.", "HSE06 puts the conduction bottom at M, so the electrons' masses may differ from these.", "The gap of these bands, 0.18 eV, is well under HSE06's, 1.35, so their edges may be other states than the real ones, or have other shapes.", "The remaining notes are on the crystal's structure and ground state.", "The pattern of the opposed spins is in doubt, since the order that was lowest in rougher runs seems to lack a change of structure by which the ground state gained.", "A distortion to a lower symmetry strains the crystal by up to 0.4% and shifts atoms by up to 0.03 Å, which is averaged out in the structure that is given.", "Without a U, the gap in r²SCAN of a compound with moments on an open d shell can be several times too narrow.", "The ground state leaves out spin–orbit coupling, which is strong on Ru, and can change or remove the moments, and with them the order and any gap."], "on_the_method": {"known_error": "We have no test on magnets or on bands as narrow as its electrons' and holes', whose masses depend strongly on the functional, and whose real carriers often hop as small polarons."}}, "run_times": {"this_property": ["r²SCAN single point with band energies, 6 runs (18 atoms, 96 k-points, spin-polarised): from 17 s (bands at 1 k-point) to 5.8 min (bands at 320 k-points) on 16 vCPUs, summing to 15 min.", "BoltzTraP2, band interpolation and Boltzmann transport (18 atoms, 8 bands, 325 irreducible k-points): 4 s on 4 vCPUs (AMD EPYC).", "Together these used 4.0 vCPU-hours."]}}